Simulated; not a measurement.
{"formula": "Sr3(BO3)P", "space_group": "P6_3/mmc", "property": "surface energy and band edges", "of": {"face": "(0 0 0 1)", "terminations": ["Sr, with P at 1.29 Å beneath it as cut", "SrBO3, with Sr at 1.90 Å beneath it as cut"]}, "method": {"name": "r²SCAN on a slab", "program": "dft"}, "notes": ["The cut breaks 12.5 Sr–O (2.52 Å) and 4.2 Sr–P (3.19 Å) bonds per nm², for the two new faces together.", "The slab's two sides differ, so its energy and stress are their means, and any pair of numbers is in the order of the terminations.", "The slab is bare and stoichiometric. A learned potential (PET-OMat) chose its cut.", "The remaining notes are on the crystal's structure and ground state.", "The gap in r²SCAN is typically 20 to 30% too narrow, by our tests."], "caution": "Some of these results are doubtful; see the notes after them.", "values": {"mean_surface_energy_J_per_m2": null, "ionisation_energy_eV": null, "electron_affinity_eV": null}, "structure": {"cell": {"a": 5.262, "c": 12.742}, "sites": [["Sr", "2b", 0, 0, 0.25], ["Sr", "4f", "1/3", "2/3", 0.6009], ["B", "2c", "1/3", "2/3", 0.25], ["P", "2a", 0, 0, 0], ["O", "6h", 0.4845, 0.969, 0.25]], "relaxed_in": "r²SCAN", "starting_structure": "a measured one from the Crystallography Open Database", "slab": {"atoms": 32, "thickness_A": 25.5, "surface_cell": {"a": 5.26, "b": 5.26, "gamma": 120.0}}}, "ground_state": {"method": "r²SCAN", "program": "dft", "energy_above_hull_meV_per_atom": 0, "magnetic_order": "none"}, "notes_on_the_results": {"notes": ["As cut, the slab has an electric field inside, from a polar cut or from charge that passes between its sides, and it wasn't relaxed. Another termination of this face needn't have one. Such a field tilts a slab's levels, and makes its energy depend on its thickness. So its figures are unreliable, and none is given as a value."], "on_the_method": {"known_error": "None applies, since it gives no value."}}, "run_times": {"this_property": ["The learned potential PET-OMat, first guess at the structure, which DFT may not use (16 atoms): 10 s on 4 vCPUs (AMD EPYC).", "The learned potential PET-OMat, screening and relaxations of candidate slabs, 4 runs (at most 128 atoms): from 54 s (1 face) to 17 min (13 faces) on 16 vCPUs (AMD EPYC), summing to 25 min.", "r²SCAN relaxation in a fixed cell, 6 runs (cell with vacuum): from 22 s (32 atoms, 8 k-points, 6 steps) to 3.8 min (144 atoms, 2 k-points, 12 steps) on 16 vCPUs (AMD EPYC), summing to 11 min.", "r²SCAN single point, 18 runs: from 11 s (16 atoms, 726 k-points) to 4.9 min (80 atoms, 44 k-points, cell with vacuum) on 16 vCPUs (AMD EPYC), summing to 24 min.", "r²SCAN single point, 6 runs: from 10 s (16 atoms, 32 k-points) to 45 s (32 atoms, 8 k-points, cell with vacuum) on 4 vCPUs (AMD EPYC), summing to 2.7 min.", "r²SCAN single point with band energies, 3 runs (cell with vacuum): from 72 s (64 atoms, 24 k-points, bands at 18 k-points) to 7.0 min (160 atoms, 9 k-points, bands at 14 k-points) on 16 vCPUs (AMD EPYC), summing to 12 min.", "r²SCAN single point with band energies, 2 runs (16 atoms, bands at 1 k-point): 11 s (32 k-points) and 12 s (50 k-points) on 4 vCPUs (AMD EPYC).", "HSE06 single point with band energies (16 atoms, 50 k-points, bands at 2 k-points): 19 s on 16 vCPUs (AMD EPYC).", "HSE06 single point, 2 runs (96 atoms, cell with vacuum): 44 min (4 k-points) and 85 min (2 k-points) on 32 vCPUs (AMD EPYC).", "HSE06 single point (32 atoms, 8 k-points, cell with vacuum): 7.6 min on 16 vCPUs (AMD EPYC).", "Together these used 90 vCPU-hours.", "These runs were for 6 cuts of its faces together."]}}